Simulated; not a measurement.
{"formula": "LiCaVF6", "space_group": "P312", "property": "relaxed structure and formation energy", "method": {"name": "r²SCAN+U (U = 1 eV on V)", "program": "dft", "known_error": "On oxides and halides with a U in our tests, it missed measured formation enthalpies by 0.03 eV per atom and volumes by 1% on average. Its competing phases and elements may have used any of our builds. Put on one zero, their energies agreed within 0.13 meV per atom in nine of ten, but about one magnetic run in fifty ended in another state."}, "notes": ["A learned potential took the relaxation's first steps, and DFT finished it. No distortion of lower symmetry was looked for, except any that an order of spins or orbitals brings, so the crystal may be unstable against one.", "The hull is built from a list of measured and predicted phases of these elements, in the same method. Most of those were relaxed by a learned potential and then loosely by DFT, which in a few left the potential's cell as it was.", "The energies of the metals with a U, and of O₂, F₂ and Cl₂, each have a shift that is fitted to measured formation enthalpies.", "In our tests on fluorides of Cr and Co, the method favoured the metal's higher valence by about 0.2 eV per metal atom, which bears on the energy above the hull.", "The formation energy is relative to bcc Li, fcc Ca, V's fitted energy and F₂'s fitted energy.", "In our tests on five chlorides and bromides, the gap in r²SCAN with a U was up to 1.5 eV too narrow. We have tested no fluoride, whose gap may be several eV too narrow.", "r²SCAN+U can choose the wrong magnetic order, or give one to a crystal that really has none."], "caution": "Some of these results are doubtful; see the notes after them.", "structure": {"cell": {"a": 5.126, "c": 4.901}, "sites": [["Li", "1a", 0, 0, 0], ["Ca", "1d", "1/3", "2/3", 0.5], ["V", "1e", "2/3", "1/3", 0], ["F", "6l", 0.3447, 0.026, 0.7794]], "relaxed_in": "r²SCAN+U (U = 1 eV on V)", "before_relaxation": {"source": "a calculated one from the Alexandria database", "space_group": "P312", "cell": {"a": 5.226, "c": 4.963}, "sites": [["Li", "1a", 0, 0, 0], ["Ca", "1d", "1/3", "2/3", 0.5], ["V", "1e", "2/3", "1/3", 0], ["F", "6l", 0.3461, 0.0256, 0.7778]]}}, "values": {"formation_energy_eV_per_atom": -3.559, "energy_above_hull_meV_per_atom": 0, "band_gap_eV": 1.88, "gap_is_direct": false, "least_direct_gap_eV": 1.91, "density_g_per_cm3": 3.16, "volume_Å3_per_atom": 12.39, "magnetic_order": "ferromagnetic", "kind_of_order_is_decided_in_this_method": false, "net_moment_μB_per_formula_unit": 2.0, "dimensions_of_bonding": 3, "is_polar": false, "nearest_neighbours_Å": {"V–F": 1.94, "Li–F": 2.02, "Ca–F": 2.27}, "neighbours": {"Li": "6 F at 2.02 Å [LiF₆ octahedron, angles 81 to 94°]", "Ca": "6 F at 2.27 Å [CaF₆ octahedron, angles 87 to 94°]", "V": "6 F at 1.94 Å [VF₆ octahedron, angles 85 to 92°]", "F": "1 V at 1.94 Å, 1 Li at 2.02 Å and 1 Ca at 2.27 Å"}, "shortest_distances_of_other_pairs_Å": {"Li–V": 2.96, "Li–Ca": 3.84, "Ca–V": 3.84}, "lowest_mixture_of_other_formulas": [{"formula": "LiVF4", "space_group": "P2_1/c", "share_of_atoms": 0.667, "formation_energy_eV_per_atom": -3.208, "structure_is_from": "the Materials Project"}, {"formula": "CaF2", "space_group": "Fm-3m", "share_of_atoms": 0.333, "formation_energy_eV_per_atom": -4.259, "structure_is_from": "the Materials Project"}], "energy_above_that_mixture_meV_per_atom": -1}, "notes_on_the_results": {"notes": ["Another state ties with parallel spins, which are shown by convention.", "The lowest orders that were compared lie within 1 meV per magnetic atom of each other, so in this method the crystal would order only below about 10 K, if at all, unless other pairs of spins couple more strongly.", "Through its 6 F, Li shares edges with 3 V, and corners with 6 Ca. Through its 6 F, Ca shares corners with 6 Li and 6 V. Through its 6 F, V shares edges with 3 Li, and corners with 6 Ca.", "Another structure of this formula, one from the Materials Project in space group P-31c, is level with the crystal, and has nearly the same volume.", "The magnetic order is undecided, since the lowest states are too close to rank with confidence.", "The gap depends on the order: in r²SCAN+U and on the same k-points, another state, with opposed spins and no net moment, has a gap that is 0.07 eV wider.", "Occupations of the d shells' natural orbitals, out of 1 for each spin, with U = 1 eV on V: V, majority 0.99 × 2, 0.20 × 2, 0.11 and minority 0.18 × 2, 0.09, 0.07 × 2.", "The electrons with a U may settle in several states, and this is the lowest that a search found in this cell.", "The band gap is indirect, from M to Γ. Both edges of the gap belong to the majority spin. The least direct gap within one spin lies at M."]}, "run_times": {"relaxation_and_ground_state": ["The learned potential PET-OMat, first guess at the structure, which DFT may not use (9 atoms): 11 s on 4 vCPUs (Intel Xeon).", "r²SCAN+U single point, 9 runs: from 5 s (9 atoms, 4×4×4 k-mesh, light settings) to 22 s (9 atoms, 8×8×8 k-mesh, spin-polarised) on 4 vCPUs, summing to 1.9 min.", "r²SCAN+U single point, 2 runs (spin-polarised): 11 s (36 atoms, 16 k-points, light settings) and 16 s (18 atoms, 256 k-points) on 16 vCPUs (AMD EPYC).", "r²SCAN+U search for the lowest filling of the orbitals, 2 runs (9 atoms, 3×3×3 k-mesh, spin-polarised, light settings): 13 to 30 s each on 4 vCPUs (Intel Xeon).", "r²SCAN+U relaxation (9 atoms, 96 k-points, spin-polarised, 5 steps): 20 s on 4 vCPUs (Intel Xeon).", "r²SCAN+U single point with band energies (9 atoms, 8×8×8 k-mesh, bands at 81 k-points, spin-polarised): 8 s on 16 vCPUs (AMD EPYC).", "r²SCAN+U single point with band energies (9 atoms, 8×8×8 k-mesh, bands at 15 k-points, spin-polarised): 17 s on 4 vCPUs (AMD EPYC).", "Together these used 23 vCPU-minutes."]}}